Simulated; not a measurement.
{"formula": "BaSb2", "space_group": "P2_1/m", "property": "electron–phonon coupling and superconductivity", "method": {"name": "An attempt at harmonic phonons and their coupling to the electrons by linear response in r²SCAN, without spin–orbit coupling, and then at the isotropic Eliashberg equations, with an assumed μ* of 0.13, the conventional value (arXiv:cond-mat/9604124), which we take at the phonons' root mean square energy", "program": "dft"}, "notes": ["The second relaxation and the linear response have no dispersion forces."], "caution": "Some of these results are doubtful; see the notes after them.", "values": {"electron_phonon_coupling_lambda": null, "superconducting_temperature_K": null}, "structure": {"cell": {"a": 5.194, "b": 4.388, "c": 9.469, "beta": 101.13}, "sites": [["Ba", "2e", 0.0859, 0.25, 0.2152], ["Sb", "2e", 0.4536, 0.25, 0.8965], ["Sb", "2e", 0.6704, 0.25, 0.4782]], "relaxed_in": "r²SCAN+rVV10", "starting_structure": "a calculated one from the Materials Project"}, "ground_state": {"method": "r²SCAN+rVV10", "program": "dft", "energy_above_hull_meV_per_atom": 0, "magnetic_order": "none"}, "notes_on_the_results": {"notes": ["No value is given. It is a semimetal or a poor metal, with a plasma energy of 0.6 eV in r²SCAN, whose few carriers depend too much on the functional and the mesh.", "The run's numbers follow all the same. They may be far off.", "The DFT code relaxed the crystal again in r²SCAN, where its volume is 2.7% larger. Linear response gave its harmonic phonons and their coupling to the electrons, on a mesh that stands for a supercell 12 Å wide. The electrons' smearing of 0.4 eV, with which the phonons were calculated, can hide a weak charge-density wave. For the sums over the Fermi surface, the phonons and their coupling were interpolated onto a much denser mesh.", "Coupling: λ = 0.29, with 0.06 states per eV per atom at r²SCAN's Fermi level. The density of states is averaged over much less than 0.1 eV, and a mean over that range differs from it. The phonons that couple have a logarithmic mean of 3.1 meV and a root mean square of 7.8 meV, so λ⟨ω²⟩ = 18 meV². That product goes inversely as the mass of the atoms that move, so it weighs light atoms most, and compares the strength of scattering only between crystals of like masses. The highest phonon is 21.1 meV.", "Phonons under 2.2 meV give half of λ. Phonons this soft may be real, or too soft. In our test, r²SCAN gave Cd such phonons, and over twice its measured λ. By wavevector, the 1% of the zone that couples most strongly gives half. The three lowest of the 18 branches give 60%. By the atoms that move, Ba gives 0.09 and Sb gives 0.20.", "Transition: the isotropic Eliashberg equations give none down to 0.1 K with an assumed repulsion of μ* = 0.13, or even 0.10.", "The coupling makes the electrons 1 + λ = 1.29 times as heavy, and with that their heat capacity over the temperature is γ = 0.59 mJ/(mol K²) per formula unit. The bands alone give a plasma energy of E = 0.6 eV and a Fermi speed of v = 0.27 × 10⁶ m/s, in the mean over directions. With no isotropic transition, no gap, penetration depth or coherence length is given.", "With an eighth of the points on the mesh for the Fermi surface, λ comes out 6% higher. That is usually mostly the coarser mesh's own error, and no error bar. The density of states on the mesh for the Fermi surface is 23% above the converged one, so λ is probably about as much too high. The figure that is given for the states at the Fermi level is the converged one, and not the mesh's. The phonons' own mesh wasn't refined. The phonons were calculated directly at none of the wavevectors that would double the primitive cell, so an instability there could be missed. Plainly interpolated, some phonons would be imaginary, and only their correction on a finer mesh of k-points makes them real, so λ is rougher than usual.", "The remaining notes are on the crystal's structure and ground state.", "The ground state's bands, in r²SCAN+rVV10, touch or overlap only slightly, and that functional can close a real gap."], "on_the_method": {"known_error": "In our tests on 39 superconductors it gave 0.3 to 5.5 times the measured transition temperature, and typically 1.3 times, on 20 its λ was typically 1.5 times the value inferred from experiment, and a few metals that hardly superconduct, or don't, got transitions of up to 12 K. Those runs had passed the checks that this one failed."}}, "run_times": {"this_property": ["r²SCAN single point (6 atoms, 48 k-points): 6 s on 4 vCPUs (AMD EPYC).", "r²SCAN relaxation, 2 runs (6 atoms): 12 s (196 k-points, 6 steps) and 14 s (432 k-points, 4 steps) on 16 vCPUs (AMD EPYC).", "r²SCAN DFPT electron–phonon coupling with its ground state, Boltzmann resistivity and Eliashberg equations (6 atoms, 243 k-points, 9-point q-mesh, 4,608-point fine k- and q-mesh): 2.2 h on 60 vCPUs (Intel Xeon).", "Together these used 130 vCPU-hours."]}}